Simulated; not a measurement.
{"formula": "BaRu(BO3)2", "space_group": "R-3", "property": "orbital make-up of the electronic states", "method": {"name": "r²SCAN, with Löwdin's projections of the states", "program": "our DFT code", "known_error": "In our tests on 61 crystals, our DFT code and VASP agreed within 0.05 eV on a centre and 1 point on a share nine times in ten, but another choice of orbitals often changes a share by 10 to 60% of itself, and typically moves a centre by 0.1 eV, or by 0.3 for an early metal's d and 0.7 for a metal's p."}, "notes": ["Our DFT code projects the states on free atoms' orbitals, made orthogonal by Löwdin's method, and our own script averages over energy, so counts and shares are approximate.", "A shell's centre is the mean energy of the middle 80% of its filled states, over all its element's atoms, and its marks are the means around their 10% and 90% points. Its count includes its share of the bonds, so a formally empty shell has one too.", "What a shell has below the lowest energy that is counted, as in the 2s bands of N, O and F, is left out, so its count can be short.", "Energies are from the valence-band top, and states are counted down to −12 eV, or −17 for Ba 5p. A shell may have gaps between its marks, so its centre is a mean and needn't be a level. Weight in a distant band can pull a mark far out, and the centre too.", "The shares of the highest filled and the lowest empty state are means over any states that are degenerate with them. Those within 0.3 eV can differ, since a flatter band nearby can outweigh that state.", "The rest of the states lies in shells that aren't named, such as most elements' outer s, or in no orbital, as between the atoms. Most metals' empty p shells aren't projected on, so their neighbours' counts and shares take in part of that weight.", "The empty d shell of Ba is projected on for the shares, and not for the counts.", "The d shell of Ba is wide enough to take in part of the neighbours' states, so its weight in the filled states can be too high.", "These states are calculated without spin–orbit coupling, which would split Ba 5p.", "The remaining notes are on the crystal's structure and ground state.", "r²SCAN can choose the wrong magnetic order, or give one to a crystal that really has none."], "caution": "The crystal's structure or ground state is in some doubt; see the notes after the results.", "values": {"filled_shells": {"Ba 5p": {"electrons_per_atom": 5.9, "centre_eV": -12.19, "lower_mark_eV": -12.3, "upper_mark_eV": -11.0}, "Ru 4d": {"electrons_per_atom": 5.8, "centre_eV": -3.89, "lower_mark_eV": -8.1, "upper_mark_eV": -0.5}, "B 2p": {"electrons_per_atom": 1.0, "centre_eV": -6.29, "lower_mark_eV": -7.8, "upper_mark_eV": -3.5}, "O 2p": {"electrons_per_atom": 4.9, "centre_eV": -4.74, "lower_mark_eV": -8.0, "upper_mark_eV": -2.3}}, "shares_within_0.3_eV_of_the_valence_band_top_percent": {"Ru 4d": 71, "O 2p": 24, "B 2p": 3, "Ba 5d": 1, "the rest": 2}, "shares_within_0.3_eV_of_the_conduction_band_bottom_percent": {"Ru 4d": 72, "O 2p": 22, "B 2p": 2, "Ba 5d": 1, "the rest": 2}, "shares_of_the_highest_filled_state_percent": {"Ru 4d": 67, "O 2p": 29, "Ba 5d": 1, "B 2p": 1, "the rest": 2}, "shares_of_the_lowest_empty_state_percent": {"Ru 4d": 80, "O 2p": 16, "B 2p": 2, "Ba 5d": 1, "the rest": 2}}, "structure": {"cell": {"a": 5.014, "c": 17.075}, "sites": [["Ba", "3a", 0, 0, 0], ["Ru", "3b", 0, 0, 0.5], ["B", "6c", 0, 0, 0.2288], ["O", "18f", 0.0296, 0.4406, 0.9009]], "relaxed_in": "r²SCAN", "starting_structure": "a calculated one from the Alexandria database"}, "ground_state": {"method": "r²SCAN", "program": "our DFT code", "energy_above_hull_meV_per_atom": 71, "magnetic_order": "antiferromagnetic", "kind_of_order_is_decided_in_this_method": false}, "notes_on_the_results": {"notes": ["The highest energy at which Ba 5p holds most of the states is −12.06 eV, and the next band begins 2.85 eV above that.", "The remaining notes are on the crystal's structure and ground state.", "The magnetic order is undecided, since the lowest states are too close to rank with confidence.", "The gap depends on the order: in r²SCAN and on the same k-points, another state, with a net moment of 2.0 μB per formula unit, has a gap that is 0.07 eV narrower.", "Without a U, the gap in r²SCAN of a compound with moments on an open d shell can be several times too narrow.", "The ground state leaves out spin–orbit coupling, which is strong on Ru, and can change or remove the moments, and with them the order and any gap."]}, "run_times": {"this_property": ["Our DFT code, r²SCAN single point with density of states, 2 runs (20 atoms, 7×7×7 k-mesh, 13×13×13 k-mesh for the density of states, spin-polarised): 52 to 61 s each on 16 vCPUs (AMD EPYC).", "Of these, the runs added for the analysis of the shells (methods run: r²SCAN) used 16 vCPU-minutes.", "Of these, the runs added for the analysis of the band edges (methods run: r²SCAN) used 14 vCPU-minutes.", "A calculation may also rest on runs that weren't added for it."]}}